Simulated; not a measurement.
{"formula": "MgMoTeO6", "space_group": "P2_12_12", "property": "doping limits", "method": {"name": "r²SCAN+rVV10 supercells of the charged native defects, at one k-point, corrected for their size, and set against HSE06's band edges", "program": "VASP 6.6.1, with our DFT code for the band edges and the permittivity, and pydefect 0.10.1 for the correction", "known_error": "Where two crystals' limits differed by 0.75 eV or more, the one with the lower value had reached the higher measured carrier density in 26 of 26 p-type pairs, mostly against three oxides, and 36 of 47 n-type ones, and in wide gaps the limits can be too hopeful by 0.7 eV or more."}, "notes": ["The limits are from vacancies of Mg, Mo, Te and O; interstitial Mg, Mo, Te and O; the antisites O on Mg, O on Te, O on Mo, Mg on O, Te on O, Te on Mg, Mo on O, Mo on Mg, Mo on Te, Mg on Te, Mg on Mo and Te on Mo. Net charges are in brackets, with any spin. With its electrons paired, each is taken at its usual charges, or, if it has none, at growing charges of both signs, up to one that is too great for it, and beyond 4 only as far as its ions' full charges lead. Unpaired electrons are tried where one of those states has a level for them. A listed state needn't be the defect's stable one anywhere in the gap, and at a high charge may include carriers that the host traps beside it. The supercell has 72 atoms, and its images lie 10.3 Å apart. There, at one mean-value k-point, away from Γ, VASP relaxed 194 defect structures with PBEsol, and then, with r²SCAN+rVV10, each defect's best at each charge that it held. A relaxation stops, often at its first step in the second functional, once it is predicted to gain under 4 meV more in the first or 8 meV in the second, and that gain is counted. One that runs out of steps may have up to 50 meV left. The size correction (after Kumagai and Oba) uses a static permittivity of 6 to 21 by axis.", "A limit is the Fermi level at which the first of these native defects costs nothing, and says nothing of whether a dopant dissolves or is shallow.", "The remaining notes are on the crystal's structure and ground state.", "In a wide-gap oxide of Ti, V, Nb, Ta, Mo or W, the gap in r²SCAN+rVV10 is typically 0 to 15% below the measured edge of absorption, by our tests."], "values": {"host_band_gap_eV": 4.19, "p_type_limit_above_valence_band_eV": 1.32, "n_type_limit_below_conduction_band_eV": 0.8, "growth_for_these_limits": "the best for each doping"}, "structure": {"cell": {"a": 5.02, "b": 5.255, "c": 8.816}, "sites": [["Mg", "2a", 0, 0, 0.0317], ["Mo", "2b", 0, 0.5, 0.6889], ["Te", "2b", 0, 0.5, 0.2465], ["O", "4c", 0.1492, 0.2831, 0.5721], ["O", "4c", 0.2233, 0.671, 0.1065], ["O", "4c", 0.2346, 0.1733, 0.2068]], "relaxed_in": "r²SCAN+rVV10", "starting_structure": "a measured one from the Crystallography Open Database"}, "ground_state": {"method": "r²SCAN+rVV10", "program": "our DFT code", "energy_above_hull_meV_per_atom": 11, "magnetic_order": "none"}, "notes_on_the_results": {"notes": ["Aligned by the mean electrostatic potential, HSE06's valence-band top lies 0.55 eV below r²SCAN+rVV10's, and its conduction-band bottom 0.33 eV above r²SCAN+rVV10's, whose gap is 3.31 eV with the supercell's settings. These values leave out spin–orbit coupling, which narrows the ground state's gap by 0.03 eV. HSE06 can make a gap this wide too narrow, and both limits too hopeful. In our tests the limits were up to 0.7 eV too hopeful in main-group oxides and nitrides, and the gaps fell shortest in salts, while those of titanates and a tantalate were about right. The chemical potentials are bounded by the crystal's competing phases, calculated in our DFT code with r²SCAN+rVV10 at 0 K, and by O₂ at 1000 K and 1 bar, with free energies from CODATA and the NIST-JANAF tables. Any lower form of its own formula is ignored. These energies put the crystal 11 meV per atom above its competing phases of other formulas, which is within the functional's error, so it is taken as level with them, which narrows the chemical potentials' range or fixes them.", "p-type limit: 1.32 eV, counted from the valence-band top into the gap. With the Fermi level there, Te on Mg (2+) costs nothing. This is with chemical potentials, counted from the elements at 0 K, of −5.58 eV for Mg, −5.20 eV for Mo, −1.16 eV for Te and −1.10 eV for O, in equilibrium with O₂ gas at 1000 K and 1 bar, solid MgTe₆O₁₃, solid TeO₂ from the Materials Project and solid MgMoO₄ (structure by analogy).", "In that growth, with the Fermi level at the valence-band top, the formation energies, in the order in which the donors would pin it, are −2.65 eV for Te on Mg (2+), −5.15 eV for Mo on Mg (4+), −4.85 eV for Te on Mg (4+), −3.52 eV for Mo on Mg (3+, spin 1/2), −2.34 eV for the O vacancy (2+), −3.47 eV for Te on Mg (3+, spin 1/2), −3.72 eV for Mg on O (4+), −5.17 eV for Te on O (6+), −3.64 eV for Te on O (5+, spin 1/2), −1.34 eV for Mo on Te (2+), −2.28 eV for Te on O (4+), −2.28 eV for interstitial Te (4+), −1.11 eV for interstitial Mg (2+), −2.64 eV for interstitial Mo (5+, spin 1/2), −3.15 eV for interstitial Te (6+), −1.43 eV for Mg on O (3+, spin 1/2), −3.33 eV for Mo on O (8+), −2.84 eV for Mo on O (7+, spin 1/2), −1.96 eV for interstitial Te (5+, spin 1/2), −2.25 eV for interstitial Mo (6+), −1.58 eV for Mo on O (6+), −1.22 eV for Mo on O (5+, spin 1/2), −0.46 eV for Te on O (3+, spin 1/2), −0.35 eV for interstitial Te (3+, spin 1/2), 0.73 eV for Mo on O (4+), 0.47 eV for Mo on Te (+, spin 1/2), 0.96 eV for Mg on O (2+), 1.07 eV for Te on O (2+), 0.80 eV for the O vacancy (+, spin 1/2), 2.58 eV for Mo on O (3+, spin 1/2), 1.73 eV for interstitial Mg (+, spin 1/2), 3.98 eV for O on Mg (2+, spin 1), 4.68 eV for Mo on O (2+), 4.91 eV for O on Te (2+, spin 1), 3.11 eV for Te on O (+, spin 1/2), 3.74 eV for Mg on O (+, spin 1/2), 4.73 eV for O on Mg (+, spin 1/2), 5.70 eV for O on Te (+, spin 1/2) and 7.35 eV for Mo on O (+, spin 1/2). Where a defect costs more at a greater charge, by these energies it never takes that charge with the Fermi level in the gap. For a lower form of interstitial Te (6+), a lower form of interstitial Mo (6+), O on Mg (4+), O on Mg (3+), O on Te (4+), O on Mo (2+), O on Mo (4+), a lower form of Mo on O (6+) and a lower form of Mo on O (8+) there is only a rough estimate from PBEsol, by which each would pin the Fermi level later. Te on Mg (2+) has 6 O at 2.15 to 2.20 Å, where Mg had 6 O at 2.05 to 2.16 Å.", "n-type limit: 0.80 eV, counted from the conduction-band bottom into the gap. With the Fermi level there, the Mg vacancy (2−) costs nothing. This is with chemical potentials, counted from the elements at 0 K, of −5.00 eV for Mg, −3.45 eV for Mo, 0.00 eV for Te and −1.68 eV for O, in equilibrium with elemental Te, solid MgTe₆O₁₃, solid TeO₂ from the Materials Project and solid MgMoO₄ (structure by analogy).", "In that growth, with the Fermi level at the conduction-band bottom, the formation energies, in the order in which the acceptors would pin it, are −1.60 eV for the Mg vacancy (2−), −3.78 eV for the Mo vacancy (6−), −1.37 eV for Mg on Mo (4−), −0.64 eV for interstitial O (2−), −1.13 eV for the Te vacancy (4−), −0.42 eV for Mg on Te (2−), −0.80 eV for the Mo vacancy (5−, spin 1/2), −0.69 eV for O on Mo (6−), −0.04 eV for Te on Mo (2−), 0.20 eV for O on Mo (5−, spin 1/2), 0.23 eV for Mg on Mo (3−, spin 1/2), 0.33 eV for O on Te (4−), 0.71 eV for the Te vacancy (3−, spin 1/2), 2.64 eV for Te on O (4−), 2.00 eV for O on Te (3−, spin 1/2), 2.20 eV for Te on O (3−, spin 1/2), 3.76 eV for O on Mo (4−), 0.97 eV for Te on Mo (−, spin 1/2), 2.26 eV for Te on O (2−, spin 1), 3.52 eV for O on Mg (3−, spin 1/2), 4.75 eV for Mg on O (4−, spin 1), 4.91 eV for O on Mg (4−), 3.95 eV for O on Mo (3−, spin 1/2), 5.92 eV for Mo on O (4−, spin 1), 3.14 eV for O on Mg (2−), 1.61 eV for interstitial O (−, spin 1/2), 5.91 eV for Mo on O (3−, spin 1/2), 2.07 eV for the Mg vacancy (−, spin 1/2), 4.22 eV for O on Te (2−), 2.38 eV for Mg on Te (−, spin 1/2), 4.87 eV for Mg on O (2−, spin 1), 2.48 eV for Te on O (−, spin 1/2), 5.44 eV for O on Mo (2−), 5.68 eV for Mo on O (2−), 3.88 eV for O on Mg (−, spin 1/2), 5.77 eV for Mg on O (−, spin 1/2), 5.91 eV for O on Te (−, spin 1/2), 6.44 eV for Mo on O (−, spin 1/2) and 8.38 eV for O on Mo (−, spin 1/2). Where a defect costs more at a greater charge, by these energies it never takes that charge with the Fermi level in the gap. For a lower form of Mg on O (2−, spin 1), Mg on O (3−) and Mo on O (5−) there is only a rough estimate from PBEsol, by which each would pin the Fermi level later. Around the Mg vacancy (2−), its 6 nearest O (at first 2.05 to 2.16 Å away) move by up to 0.3 Å outwards.", "Te on O (7+) is left out, since it doesn't hold that charge here, and takes electrons from the valence band or from distant atoms. O on Te (6−), O on Te (5−), O on Mo (8−), O on Mo (7−) and Mg on Mo (5−) are left out, since each doesn't hold that charge here, and gives electrons to the conduction band or to distant atoms. Whether a defect holds a charge was tested only in PBEsol or r²SCAN, so a state that is left out might be held with the Fermi level between r²SCAN's band edge and HSE06's. One of the runs for Mg on O (4−, spin 1) gave no usable energy, so a cheaper form may have been missed. A hole or an electron in a wide orbital that is made of a band's own states is taken to move with that band's edge from r²SCAN to HSE06. The formation energies above include that change, which is 0.55 eV for the Mg vacancy (−, spin 1/2), 0.55 eV for the Mo vacancy (5−, spin 1/2) and 0.33 eV for O on Mg (3−, spin 1/2)."]}, "run_times": {"this_property": ["Our DFT code, r²SCAN single point, 2 runs (18 atoms): 19 s (48 k-points) and 27 s (150 k-points) on 4 vCPUs (AMD EPYC).", "Our DFT code, r²SCAN single point with band energies (18 atoms, 48 k-points, bands at 72 k-points): 12 s on 16 vCPUs (AMD EPYC).", "Our DFT code, r²SCAN single point with band energies, 3 runs (18 atoms): from 19 s (48 k-points, bands at 27 k-points) to 22 s (72 k-points, bands at 4 k-points) on 4 vCPUs (AMD EPYC), summing to 63 s.", "Our DFT code, HSE06 single point with band energies (18 atoms, 24 k-points, bands at 6 k-points): 81 s on 16 vCPUs (AMD EPYC).", "Our DFT code, r²SCAN DFPT Γ-point phonons, permittivity and Born charges with their ground state (18 atoms, 48 k-points, further k-points of its own for the field's response): 58 s on 16 vCPUs (AMD EPYC).", "pydefect, finite-size charge corrections, 279 runs: 2 to 3 s each on 4 vCPUs, summing to 10 min.", "Its runs, timed or not, include those on the perfect crystal, and any on an element, but not those behind its hull of competing phases."]}}